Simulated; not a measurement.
{"formula": "Rb2Cu(O2)Cl4", "space_group": "I4/mmm", "property": "relaxed structure and formation energy", "method": {"name": "r²SCAN+rVV10", "program": "dft"}, "notes": ["A learned potential took the relaxation's first steps, and DFT finished it. No distortion of lower symmetry was looked for, except any that an order of spins or orbitals brings, so the crystal may be unstable against one.", "The hull is built from a list of measured and predicted phases of these elements, in the same method. Most of those were relaxed by a learned potential and then loosely by DFT, which in a few left the potential's cell as it was.", "In our tests the cohesive energies of 22 transition metals missed by 0.4 eV per atom on average, and a compound carries its elements' errors in proportion.", "The formation energy is relative to bcc Rb, fcc Cu, O₂ molecules and Cl₂ molecules.", "Our list of phases has no other structure of this formula, so none was compared.", "Its gap is called direct or indirect in the zone of the magnetic cell, which is twice as large as the crystal's primitive cell and folds its bands.", "Without a U, the gap in r²SCAN+rVV10 of a compound with moments on an open d shell can be several times too narrow.", "r²SCAN+rVV10 can choose the wrong magnetic order, or give one to a crystal that really has none."], "structure": {"cell": {"a": 7.584, "c": 8.014}, "sites": [["Rb", "4d", 0, 0.5, 0.25], ["Cu", "2a", 0, 0, 0], ["O", "4e", 0, 0, 0.4248], ["Cl", "8h", 0.2112, 0.2112, 0]], "relaxed_in": "r²SCAN+rVV10", "before_relaxation": {"source": "a calculated one, made by putting other elements into a structure from the Materials Project or the Crystallography Open Database and relaxing it with the learned potential PET-OMat", "space_group": "I4/mmm", "cell": {"a": 7.775, "c": 8.433}, "sites": [["Rb", "4d", 0, 0.5, 0.25], ["Cu", "2a", 0, 0, 0], ["O", "4e", 0, 0, 0.427], ["Cl", "8h", 0.2075, 0.2075, 0]]}}, "values": {"formation_energy_eV_per_atom": -1.308, "energy_above_hull_meV_per_atom": 24, "cohesive_energy_eV_per_atom": 3.17, "band_gap_eV": 1.22, "gap_is_direct": false, "least_direct_gap_eV": 1.42, "density_g_per_cm3": 2.94, "volume_Å3_per_atom": 25.61, "magnetic_order": "antiferromagnetic", "kind_of_order_is_decided_in_this_method": true, "net_moment_μB_per_formula_unit": 0.0, "dimensions_of_bonding": 3, "is_polar": false, "nearest_neighbours_Å": {"O–O": 1.21, "Cu–Cl": 2.27, "Rb–Cl": 3.37}, "neighbours": {"Rb": "8 Cl at 3.37 Å [distorted RbCl₈ cube]", "Cu": "4 Cl at 2.27 Å [CuCl₄ square]", "O": "1 O at 1.21 Å", "Cl": "1 Cu at 2.27 Å and 4 Rb at 3.37 Å"}, "lowest_mixture_of_other_formulas": [{"formula": "Rb2CuCl4", "space_group": "Cmce", "share_of_atoms": 0.778, "formation_energy_eV_per_atom": -1.693, "structure_is_from": "the Materials Project"}, {"formula": "O2", "space_group": "C2/m", "share_of_atoms": 0.222, "formation_energy_eV_per_atom": -0.068, "structure_is_from": "the Materials Project"}], "energy_above_that_mixture_meV_per_atom": 24}, "notes_on_the_results": {"on_the_method": {"known_error": "On compounds with a large volume per atom in our tests, it missed measured formation enthalpies by 0.06 eV per atom and volumes by 1.7% on average. Its competing phases and elements may have used any of our builds. Put on one zero, their energies agreed within 0.13 meV per atom in nine of ten, but about one magnetic run in fifty ended in another state."}}, "run_times": {"relaxation_and_ground_state": ["The learned potential PET-MAD, first guess at the structure, which DFT may not use (9 atoms): 15 s on 4 vCPUs (AMD EPYC).", "r²SCAN+rVV10 single point, 7 runs: from 5 s (9 atoms, 45 k-points, spin-polarised, light settings) to 16 s (18 atoms, 32 k-points, spin-polarised, light settings) on 4 vCPUs, summing to 60 s.", "r²SCAN+rVV10 single point (36 atoms, 16 k-points, spin-polarised, light settings): 19 s on 16 vCPUs (Intel Xeon).", "r²SCAN+rVV10 relaxation (9 atoms, 45 k-points, spin-polarised, 6 steps): 10 s on 4 vCPUs (AMD EPYC).", "r²SCAN+rVV10 relaxation, 2 runs (spin-polarised): 8 s (9 atoms, 192 k-points, 2 steps) and 24 s (18 atoms, 96 k-points, 4 steps) on 16 vCPUs (Intel Xeon).", "r²SCAN+rVV10 single point, 25 runs (spin-polarised, light settings): from 6 s (9 atoms, 3×3×3 k-mesh) to 1.9 min (36 atoms, 16 k-points) on 4 vCPUs (Intel Xeon), summing to 13 min.", "r²SCAN+rVV10 relaxation (18 atoms, 96 k-points, spin-polarised, 2 steps): 34 s on 4 vCPUs (Intel Xeon).", "r²SCAN+rVV10 single point with band energies, 2 runs (18 atoms, 96 k-points, spin-polarised): 48 s (bands at 13 k-points) and 1.9 min (bands at 34 k-points) on 4 vCPUs (Intel Xeon).", "Together these used 86 vCPU-minutes."]}}